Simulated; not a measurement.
{"formula": "SmS", "space_group": "Fm-3m", "property": "the elastic constants, and the bulk, shear and Young's moduli", "method": {"name": "small strains, starting from the crystal as relaxed in r²SCAN+rVV10", "program": "our DFT code", "run_in": "r²SCAN+rVV10", "as_run": ["Our DFT code strained the relaxed crystal, in r²SCAN+rVV10."], "in_general": "The cell is strained slightly along each independent direction, its atoms are relaxed, and the elastic constants are read from the stresses, in the ground state's own method and magnetic order. The moduli are Hill's means for a dense polycrystal at 0 K. They say how a perfect crystal gives at first, and nothing of when it yields or breaks. Our DFT code, VASP or ABINIT gives the forces and stresses, and our own scripts fit the constants to them. Outside our DFT code they also relax the atoms, and they correct VASP's stress for its cutoff.", "caveats": ["The ground state's runs didn't search the filling of the open d or f shell, so a state of lower energy, perhaps with a gap, may have been missed.", "Its ground states have the 4f electrons of Sm in the valence, without multiplets, so a moment is a spin moment alone. The real Sm²⁺ ion has no moment in its ground state, since its orbital moment cancels its spin. So the magnetic order here isn't real, though in our tests with r²SCAN+U it moved the gap by 0.5 eV."]}, "notes": ["Our DFT code strained the relaxed crystal, in r²SCAN+rVV10."], "structure": {"cell": {"a": 5.804}, "sites": [["Sm", "4a", 0, 0, 0], ["S", "4b", 0.5, 0.5, 0.5]], "relaxed_in": "r²SCAN+rVV10", "starting_structure": "a measured one from the Crystallography Open Database"}, "values": {"bulk_modulus_in_GPa": 61, "shear_modulus_in_GPa": 44, "Young's_modulus_in_GPa": 105}, "notes_on_the_results": {"notes": ["Elastic constants in GPa (atoms relaxed under strains of about 2%): C₁₁ = 163, C₁₂ = 9.5, C₄₄ = 29.3.", "A polycrystal, by Hill's mean: bulk modulus 60.5 GPa, shear modulus 43.5 GPa, Young's modulus 105 GPa, Poisson's ratio 0.21."]}, "run_times": {"this_calculation": ["Our DFT code, r²SCAN+rVV10 relaxation in a fixed cell for the elastic constants, 3 runs (2 atoms, 20×20×20 k-mesh, spin-polarised, 1 step): 18 to 93 s each on 16 vCPUs (Intel Xeon), summing to 3.4 min."]}}